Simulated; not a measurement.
{"formula": "BaCo4Ge6", "space_group": "I-42m", "property": "orbital make-up of the electronic states", "method": {"name": "r²SCAN, with Löwdin's projections of the states", "program": "our DFT code", "known_error": "In our tests on 61 crystals, our DFT code and VASP agreed within 0.05 eV on a centre and 1 point on a share nine times in ten, but another choice of orbitals often changes a share by 10 to 60% of itself, and typically moves a centre by 0.1 eV, or by 0.3 for an early metal's d and 0.7 for a metal's p."}, "notes": ["Our DFT code projects the states on free atoms' orbitals, made orthogonal by Löwdin's method, and our own script averages over energy, so counts and shares are approximate.", "A shell's centre is the mean energy of the middle 80% of its filled states, over all its element's atoms, and its marks are the means around their 10% and 90% points. Its count includes its share of the bonds, so a formally empty shell has one too.", "Energies are from the Fermi level, and states are counted down to −12 eV, or −17 for Ba 5p, Ge 4s and Ge 4p. A shell may have gaps between its marks, so its centre is a mean and needn't be a level. Weight in a distant band can pull a mark far out, and the centre too.", "Densities of states are of both spins, and are converged to about 5%, except beside narrow peaks and in dips. Those at the Fermi level are averaged over about 0.1 eV, so beside a steep edge they take in its tail.", "The rest of the states lies in shells that aren't named, such as most elements' outer s, or in no orbital, as between the atoms. Most metals' empty p shells aren't projected on, so their neighbours' counts and shares take in part of that weight.", "The empty d shell of Ba is projected on for the shares, and not for the counts.", "The d shell of Ba is wide enough to take in part of the neighbours' states, so its weight at the Fermi level can be too high.", "These states are calculated without spin–orbit coupling, which would split Ba 5p.", "The remaining notes are on the crystal's structure and ground state.", "r²SCAN puts the magnetic metals Cr, Fe and Co too low in energy beside many of their compounds, so one that has been made can seem unstable, most of all where that element is among its competing phases."], "caution": "The crystal's structure or ground state is in some doubt; see the notes after the results.", "structure": {"cell": {"a": 6.423, "c": 8.568}, "sites": [["Ba", "2a", 0, 0, 0], ["Co", "8i", 0.1625, 0.1625, 0.4085], ["Ge", "4c", 0, 0.5, 0], ["Ge", "8i", 0.1848, 0.1848, 0.6911]], "relaxed_in": "r²SCAN", "starting_structure": "a calculated one from the Open Quantum Materials Database"}, "values": {"filled_shells": {"Ba 5p": {"electrons_per_atom": 5.9, "centre_eV": -12.87, "lower_mark_eV": -13.5, "upper_mark_eV": -8.6}, "Co 3d": {"electrons_per_atom": 8.0, "centre_eV": -1.95, "lower_mark_eV": -3.9, "upper_mark_eV": -0.9}, "Ge 4s": {"electrons_per_atom": 1.5, "centre_eV": -8.79, "lower_mark_eV": -11.6, "upper_mark_eV": -4.3}, "Ge 4p": {"electrons_per_atom": 2.8, "centre_eV": -3.6, "lower_mark_eV": -8.6, "upper_mark_eV": -1.2}}, "states_at_the_fermi_level_per_eV_per_atom": 0.4, "mean_states_per_eV_per_atom_in_ranges_from_the_fermi_level": {"−1.5 to 0 eV": 0.83, "−0.3 to 0 eV": 0.43, "0 to 0.3 eV": 0.48, "0 to 1.5 eV": 0.51}, "shares_at_the_fermi_level_percent": {"Co 3d": 63, "Ge 4p": 28, "Ba 5d": 5, "Ge 4s": 2, "the rest": 2}, "states_at_the_fermi_level_per_eV_per_atom_of_its_element": {"Ba 5d": 0.2, "Co 3d": 0.7, "Ge 4s": 0.018, "Ge 4p": 0.2}}, "ground_state": {"method": "r²SCAN", "program": "our DFT code", "energy_above_hull_meV_per_atom": 155, "magnetic_order": "ferromagnetic", "kind_of_order_is_decided_in_this_method": false}, "notes_on_the_results": {"notes": ["Within 1.5 eV of the Fermi level the density of states, per eV and atom and averaged over about 0.1 eV, is highest (2.08) at the lower end of that range. Within 1.5 eV of the Fermi level it is lowest (0.12) at −0.55 eV.", "The remaining notes are on the crystal's structure and ground state.", "The magnetic order is undecided, since the lowest states are too close to rank with confidence. DFT often gives a metal weak moments that the real one lacks, so this one's may not be real."]}, "run_times": {"this_property": ["Our DFT code, r²SCAN single point with density of states, 2 runs (11 atoms, 8×8×8 k-mesh, 15×15×15 k-mesh for the density of states, spin-polarised): 1.7 to 5.5 min each on 16 vCPUs.", "Of these, the runs added for the analysis of the shells (methods run: r²SCAN) used 27 vCPU-minutes.", "Of these, the runs added for the analysis of the Fermi level (methods run: r²SCAN) used 87 vCPU-minutes.", "A calculation may also rest on runs that weren't added for it."]}}